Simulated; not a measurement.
{"formula": "MgCO3·3H2O", "space_group": "P2_1/c", "property": "effective masses", "method": {"name": "r²SCAN+rVV10 without spin–orbit coupling or phonons, as the bare bands' conductivity masses, averaged over each edge's carriers at 300 K", "program": "The DFT code and BoltzTraP2 26.3.1", "known_error": "We have no test on bands as narrow as its holes', whose masses depend strongly on the functional, and whose real carriers often hop as small polarons, while in our tests the electrons' masses of 12 semiconductors were 8% off HSE06's."}, "notes": ["A carrier's mass is the harmonic mean over directions.", "The distance to the next band is the least at one k-point, among the states within 0.1 eV of the edge.", "A density-of-states mass gives the effective density of states at 300 K, and can lie under the conductivity mass where a band isn't parabolic.", "Values are capped at 50 mₑ. A heavier mass is only rough, and the interpolation's noise can make it far too light.", "Coordinates of k are in the reciprocal axes of the conventional cell.", "The remaining notes are on the crystal's structure and ground state.", "The gap in r²SCAN+rVV10 is typically 20 to 30% too narrow, by our tests."], "structure": {"cell": {"a": 7.557, "b": 5.342, "c": 13.88, "beta": 121.47}, "sites": [["Mg", "4e", 0.1099, 0.0785, 0.352], ["H", "4e", 0.1791, 0.6309, 0.0818], ["H", "4e", 0.2838, 0.5804, 0.2122], ["H", "4e", 0.3838, 0.1657, 0.2024], ["H", "4e", 0.3663, 0.1188, 0.085], ["H", "4e", 0.4225, 0.5796, 0.8333], ["H", "4e", 0.4913, 0.1693, 0.3992], ["C", "4e", 0.1794, 0.6278, 0.4125], ["O", "4e", 0.0734, 0.6944, 0.3082], ["O", "4e", 0.153, 0.5689, 0.1398], ["O", "4e", 0.2128, 0.1002, 0.9436], ["O", "4e", 0.2528, 0.6907, 0.9849], ["O", "4e", 0.3685, 0.0877, 0.3363], ["O", "4e", 0.4651, 0.148, 0.1667]], "relaxed_in": "r²SCAN+rVV10", "starting_structure": "a measured one from the Crystallography Open Database"}, "values": {"electron_mass_mₑ": 0.6, "electron_masses_by_direction_mₑ": {"at 3° from a": 0.66, "across that direction": 0.57}, "electron_density_of_states_mass_mₑ": 0.59, "effective_density_of_conduction_states_at_300_K_per_cm3": 1.1e+19, "conduction_bottom_at": "Γ", "distance_to_the_next_conduction_band_eV": 0.76, "hole_mass_mₑ": 19, "hole_masses_by_direction_mₑ": {"along b": 7.1, "at 24° from [101]": "over 50", "at 14° from [10−1]": "over 50"}, "hole_density_of_states_mass_mₑ": 16, "effective_density_of_valence_states_at_300_K_per_cm3": 1.6e+21, "valence_top_at": "zone-boundary point k = (0.5, 0, 0)", "distance_to_the_next_valence_band_eV": 0.0}, "ground_state": {"method": "r²SCAN+rVV10", "program": "dft", "energy_above_hull_meV_per_atom": 12, "magnetic_order": "none"}, "notes_on_the_results": {"notes": ["Holes, whose edge lies at the zone-boundary point k = (0.5, 0, 0): 7.13 mₑ along b, 62 at 24° from [101] and 250 at 14° from [10−1], with a harmonic mean of 18.7. Their density-of-states mass, with all bands and valleys, is 15.7 mₑ. At the edge's own wavevector, the next band lies 0.04 eV lower. Among the states within 0.1 eV of the edge, that vertical distance falls to zero."]}, "run_times": {"this_property": ["r²SCAN+rVV10 single point with band energies, 7 runs (56 atoms, 24 k-points): from 8 s (bands at 1 k-point) to 47 s (bands at 320 k-points) on 16 vCPUs (AMD EPYC), summing to 3.0 min.", "BoltzTraP2, band interpolation and Boltzmann transport (56 atoms, 6 bands, 417 irreducible k-points): 14 s on 4 vCPUs (Intel Xeon).", "Together these used 48 vCPU-minutes."]}}